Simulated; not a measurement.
{"formula": "MnFe3Si4", "space_group": "R3", "property": "surface energy and work function", "of": {"face": "(0 1 -1 2)", "terminations": ["Si, with FeSi at 0.60 Å beneath it as cut", "Si, with FeSi at 0.54 Å beneath it as cut"]}, "method": {"name": "r²SCAN on a slab", "program": "dft", "known_error": "In our r²SCAN tests on four faces of Fe and Ni, work functions were 0.25 to 1.0 eV too low, and Fe's mean surface energy matched measurement; other magnets' are untested."}, "notes": ["The slab was started in the crystal's magnetic order, and no other was tried at the face.", "The surface stress is rough: in our test on one face of a metal, it went from 0.8 to 1.9 N/m with the mesh and the thickness.", "The moments are sizes, for each element's outermost atoms, however deep those lie. Each is within a sphere whose radius is about 0.4 of its atom's shortest bond, so a change in that bond at the face changes the value by that alone.", "The cut breaks 25.0 Fe–Si (2.25 to 2.49 Å), 10.7 Mn–Si (2.35 to 2.50 Å), 7.1 Fe–Fe (2.74 Å) and 7.1 Mn–Fe (2.71 to 2.72 Å) bonds per nm², for the two new faces together.", "The slab's two sides differ, so its energy and stress are their means, and any pair of numbers is in the order of the terminations.", "The slab is bare and stoichiometric. A learned potential (PET-OMat) chose its cut and starting positions, from which r²SCAN relaxed it, with its middle held. A reconstruction may have been missed, and no other thickness was tried.", "The remaining notes are on the crystal's structure and ground state.", "r²SCAN puts the magnetic metals Cr, Fe and Co too low in energy beside many of their compounds, so one that has been made can seem unstable, most of all where that element is among its competing phases.", "r²SCAN can give a metal moments that are too large, or that the real one lacks, and can choose the wrong order."], "structure": {"cell": {"a": 6.284, "c": 7.803}, "sites": [["Mn", "3a", 0, 0, 0], ["Fe", "9b", 0.0187, 0.7545, 0.4806], ["Si", "3a", 0, 0, 0.6993], ["Si", "9b", 0.1018, 0.4007, 0.9157]], "relaxed_in": "r²SCAN", "starting_structure": "a calculated one from the Open Quantum Materials Database", "slab": {"atoms": 32, "thickness_A": 12.7, "surface_cell": {"a": 4.46, "b": 6.28, "gamma": 90.0}}}, "values": {"mean_surface_energy_J_per_m2": 1.91, "work_function_eV": [4.91, 4.89], "mean_tensile_surface_stress_averaged_over_directions_N_per_m": 1.4, "outer_atoms_move_out_from_slab_middle_A": [{"Si": 0.13}, {"Si": 0.11}], "moment_within_spheres_of_topmost_atoms_μB": [{"Fe": 2.12, "Mn": 3.03}, {"Fe": 2.13, "Mn": 2.92}], "their_moment_within_spheres_in_the_crystal_μB": [{"Fe": 1.18, "Mn": 2.23}, {"Fe": 1.18, "Mn": 2.23}]}, "ground_state": {"method": "r²SCAN", "program": "dft", "energy_above_hull_meV_per_atom": 24, "magnetic_order": "ferromagnetic"}, "notes_on_the_results": {"notes": ["Another cut of this face gives 1.99 J/m², as the mean of its two sides."]}, "run_times": {"this_property": ["The learned potential PET-OMat, first guess at the structure, which DFT may not use (8 atoms): 9 s on 4 vCPUs (AMD EPYC).", "The learned potential PET-OMat, screening and relaxations of candidate slabs, 3 runs (at most 96 atoms): from 81 s (1 face) to 3.0 min (13 faces) on 16 vCPUs, summing to 5.8 min.", "r²SCAN relaxation in a fixed cell, 5 runs (spin-polarised, cell with vacuum): from 2.2 min (24 atoms, 81 k-points, 6 steps) to 8.3 min (64 atoms, 25 k-points, 9 steps) on 16 vCPUs (AMD EPYC), summing to 23 min.", "r²SCAN relaxation in a fixed cell (32 atoms, 54 k-points, spin-polarised, cell with vacuum, 6 steps): 10 s on one H100 GPU.", "r²SCAN single point, 3 runs (spin-polarised): from 6 s (8 atoms, 2,457 k-points) to 12 s (32 atoms, 117 k-points, cell with vacuum) on one H100 GPU, summing to 27 s.", "r²SCAN single point, 8 runs (spin-polarised): from 85 s (8 atoms, 2,457 k-points) to 8.7 min (64 atoms, 56 k-points, cell with vacuum) on 16 vCPUs, summing to 33 min.", "Together these used 17 vCPU-hours and 37 s of an H100.", "These runs were for 6 cuts of its faces together."]}}